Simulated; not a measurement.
{"formula": "MgZn2(AsO4)2", "space_group": "P2_1/c", "property": "point defect", "of": {"defect": "Si on As's site"}, "method": {"name": "r²SCAN supercell at one k-point, searched from several starting structures in PBEsol, relaxed in VASP, given its energies by single points in our DFT code, corrected for its size, and set against HSE06's band edges", "program": "VASP 6.6.1 for the supercells' structures, with our DFT code for their energies, our DFT code for the band edges and the permittivity, and pydefect 0.10.1 for the correction", "known_error": "Twenty-four acceptors' levels were 0.26 eV from measured ones on average, and mostly too deep, and localised holes were up to 0.8 eV too deep; formation energies were 0.5 eV off for Schottky and Frenkel pairs, nearly all in halides, and a like calculation of neutral oxygen vacancies was 0.8 eV off. All those tests but the oxygen vacancies' had VASP's energies for the supercells, and not our DFT code's. The cells weren't relaxed again in our DFT code, which would usually change the energies only slightly. A capture's relaxation and emission peak are more sensitive to that."}, "notes": ["Charges from +3 to −1 were calculated, in a supercell of 78 atoms whose images lie 9.9 Å apart. There, at one mean-value k-point, away from Γ, VASP relaxed 20 defect structures with PBEsol, and then, with r²SCAN, the best at each charge that the defect held. A relaxation stops, often at its first step in the second functional, once it is predicted to gain under 4 meV more in the first or 8 meV in the second, and that gain is counted. One that runs out of steps may have up to 50 meV left. The size correction (after Kumagai and Oba) uses a static permittivity of 6.4 to 8.3 by axis.", "The remaining notes are on the crystal's structure and ground state.", "The gap in r²SCAN is typically 20 to 30% too narrow, by our tests."], "caution": "Some of these results are doubtful; see the notes after them.", "structure": {"cell": {"a": 5.296, "b": 8.401, "c": 8.871, "beta": 119.76}, "sites": [["Mg", "2a", 0, 0, 0], ["Zn", "4e", 0.0175, 0.1388, 0.6127], ["As", "4e", 0.3536, 0.6939, 0.3062], ["O", "4e", 0.1762, 0.6278, 0.7436], ["O", "4e", 0.2132, 0.5668, 0.1357], ["O", "4e", 0.2753, 0.6365, 0.4595], ["O", "4e", 0.2847, 0.1982, 0.1155]], "relaxed_in": "r²SCAN", "starting_structure": "a calculated one from the Materials Project"}, "values": {"host_band_gap_eV": 4.89, "stable_charges": null, "transition_levels": [{"charges": "+2/+1", "above_valence_band_eV": null, "below_conduction_band_eV": null}, {"charges": "+1/0", "above_valence_band_eV": null, "below_conduction_band_eV": null}, {"charges": "0/-1", "above_valence_band_eV": 2.06, "below_conduction_band_eV": 2.82, "kind": "hole localised at the defect"}], "formation_energy_with_fermi_level_at_valence_band_top_eV": {"+2": null, "+1": null, "0": 1.71, "-1": 3.77}, "formation_energy_with_fermi_level_in_mid_gap_eV": 1.33, "growth_for_these_energies": {"favours_the_defect": "most", "chemical_potentials_from_elements_at_0_K_eV": {"Si": -6.86, "As": -2.18}, "in_equilibrium_with": ["O₂ gas at 1000 K and 1 bar", "solid Mg₃(AsO₄)₂ from the Materials Project", "solid SiO₂ from the Materials Project", "solid Zn₂SiO₄ from the Materials Project"]}, "unpaired_electrons": {"+2": null, "+1": 0, "0": 1, "-1": 0}, "capture_of_a_carrier": {"charge_before": 0, "captures": "electron", "zero_phonon_line_eV": 2.82, "relaxation_energy_eV": 1.01, "mean_phonon_energy_meV": 75, "huang_rhys_factor": 13.5, "classical_barrier_to_nonradiative_capture_eV": 0.82, "emission_peak_if_radiative_eV": 1.82, "emission_width_at_300_K_eV": 0.68}}, "ground_state": {"method": "r²SCAN", "program": "our DFT code", "energy_above_hull_meV_per_atom": 0, "magnetic_order": "none"}, "notes_on_the_results": {"notes": ["Aligned by the mean electrostatic potential, HSE06's valence-band top lies 0.90 eV below r²SCAN's, and its conduction-band bottom 0.44 eV above r²SCAN's, whose gap is 3.55 eV with the supercell's settings. Unless it is said below, a deep level stays put while those edges move, so its depth changes by that edge's shift.", "The formation energies and levels are from single points in our DFT code with r²SCAN, at the same k-point, on the structures that VASP relaxed: the perfect cell's and the defect's at charges of +3, +2, +1, 0 and −1, and also as the trapped hole distorts it. The elements' energies are our DFT code's too, as the chemical potentials are. The structures, the spins, the orbitals that decide which states count and the relaxation that follows a capture are VASP's. So are r²SCAN's own gap and band edges above, and the energy by which the perfect crystal traps a carrier, which therefore compares only roughly with the energies here.", "At the level (0/−1) the hole is localised on a pair of O that were 2.56 Å apart. Its energy is taken from the orbital that it empties, in the distorted cell with that orbital filled, since r²SCAN would spread it out, and moves with the valence-band top from r²SCAN to HSE06.", "At a charge of −1, it has 4 O at 1.63 Å, where As had 4 O at 1.68 to 1.71 Å. At a charge of +2, with one unpaired electron and 91% of the atoms' spin on two O, it has 4 O at 1.57 to 1.72 Å, where As had 4 O at 1.68 to 1.71 Å (of which 1 O is now 2.43 Å away), and lies 1.3 Å off the site, and one O atom has moved 2.3 Å off its site, and two O have formed a bond of 1.37 Å. At a charge of 0 the defect has the localised hole. It is shared by two O, which close from 2.56 to 2.40 Å and hold 46% and 28% of its orbital.", "At a charge of 0 the defect can capture an electron from the conduction-band bottom, which frees 2.82 eV. The atoms then move, by 1.9 amu^½ Å in mass-weighted distance, and give 1.01 eV to phonons, so the emission peaks at 1.82 eV. Of that relaxation, 0.38 eV is the correction for the cell's size, mostly for the ions' polarisation beyond it. The motion and its forces are only those within the cell. By the forces that set off that motion, the phonons' mean energy is 75 meV, and so the Huang–Rhys factor is 14. That makes the band 0.65 eV wide at half its height in the cold, and 0.68 eV at 300 K. The two states' parabolas cross 0.82 eV up, which is the classical barrier to capture without light. Any error in HSE06's gap passes into these energies. Stiff modes rule the phonons' mean energy, so the Huang–Rhys factor is a lower bound. In our tests in GaN, this method's emission peaks were 0.15 to 0.9 eV too low.", "The closed shell at a charge of +1 came out unstable beside a stable open one, from whose structure it wasn't started. So a lower form or spin of it may have been missed, and its energy and levels aren't settled. By this method a hole also traps itself in the perfect crystal, by 0.83 eV, so no more than the rest of its depth binds it to the defect.", "These numbers aren't settled, and are only for information. With the Fermi level at the valence-band top, the formation energy came out at 2.09 eV at a charge of +1.", "O₂ is taken as no richer than at 1000 K and 1 bar, and all else is at 0 K. With the Fermi level less than 1.12 eV below the conduction-band bottom its energy is below zero, so it would form until it had pushed the Fermi level back.", "Its structure at a charge of +1 isn't described here, and may differ by bonds that are broken or made. Only the nearest neighbours are listed, so longer bonds may be left out. HSE06 often makes so wide a gap too narrow, by a few tenths of an eV or, in the widest, by over 2 eV, so levels may lie further from one edge or both than is given, and one just inside the true gap may be missed. The edges' error also passes into the formation energies of charged states, and of those with a shallow or localised carrier.", "With two or more holes, this defect may have a lower structure than the search found, since two O atoms can then bond, and not every pair was tried. So the values that this is likeliest to change aren't given, and the others are for the structures that were found."]}, "run_times": {"this_property": ["Our DFT code, r²SCAN single point (26 atoms, 36 k-points): 28 s on 4 vCPUs (Intel Xeon).", "Our DFT code, HSE06 single point with band energies (26 atoms, 20 k-points, bands at 4 k-points): 2.4 min on 16 vCPUs (Intel Xeon).", "Our DFT code, r²SCAN single point with band energies (26 atoms, 60 k-points, bands at 4 k-points): 6 s on 16 vCPUs (AMD EPYC).", "Our DFT code, r²SCAN DFPT Γ-point phonons, permittivity and Born charges with their ground state (26 atoms, 36 k-points, further k-points of its own for the field's response): 1.9 min on 16 vCPUs (Intel Xeon).", "pydefect, finite-size charge corrections, 31 runs: 2 to 4 s each on 4 vCPUs, summing to 75 s.", "Our DFT code, r²SCAN single point, 7 runs (78 atoms, 1 k-point): from 29 s (charged cell) to 68 s on 4 vCPUs (Intel Xeon), summing to 5.3 min.", "Our DFT code, r²SCAN single point with band energies (26 atoms, 60 k-points, bands at 13 k-points): 34 s on 4 vCPUs (Intel Xeon).", "Its runs, timed or not, include those on the perfect crystal, and any on an element, but not those behind its hull of competing phases."]}}